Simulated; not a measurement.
{"formula": "C20H13Br2P", "space_group": "P-1", "property": "refractive index and optical absorption", "method": {"name": "r²SCAN+rVV10 by independent particles, moved to HSE06's gap, without excitons, local fields, phonons or spin–orbit coupling", "program": "dft", "known_error": "In our tests on three crystals of molecules or rare-gas atoms the refractive index was 6 to 9% too high, partly because their relaxed cells are denser than the measured ones."}, "notes": ["Local fields, which are strong in a molecule or a molecular ion, would lower the index most along its bonds, and can halve the birefringence.", "The onsets rest on HSE06's gap, which is too narrow in such crystals, and leave out excitons, which lower a real edge and so take back much of that error, or reverse it. In our two tests, that gap lay 0.3 and 0.4 eV above the measured edge of absorption.", "Coordinates of k are in the reciprocal axes of the conventional cell.", "The remaining notes are on the crystal's structure and ground state.", "In a crystal of molecules, the gap in r²SCAN+rVV10 was typically 35 to 45% narrower than by G₀W₀ in our tests."], "values": {"refractive_index_at_long_wavelengths": 1.9, "electronic_permittivity": 3.6, "refractive_index_at_589_nm": 1.97, "refractive_index_at_589_nm_by_polarisation": {"nearly perpendicular to the ab plane": 1.84, "at 16° from a": 1.93, "at 7° from b": 2.12}, "birefringence_at_long_wavelengths": 0.229, "birefringence_at_589_nm": 0.28, "abbe_number": 16, "onset_of_direct_absorption_at_1_per_μm_eV": 3.79, "onset_above_band_gap_eV": 0.04, "onset_of_direct_absorption_at_10_per_μm_eV": 3.81, "direct_absorption_at_589_nm_per_μm": 0, "efficiency_of_an_ideal_solar_cell_0.5_μm_thick_by_direct_absorption_percent": 0.3}, "structure": {"cell": {"a": 9.413, "b": 9.997, "c": 10.386, "alpha": 100.32, "beta": 108.76, "gamma": 110.04}, "sites": [["C", "2i", 0.0197, 0.0139, 0.2464], ["C", "2i", 0.017, 0.8798, 0.2685], ["C", "2i", 0.0906, 0.1989, 0.6751], ["C", "2i", 0.086, 0.9317, 0.7204], ["C", "2i", 0.0902, 0.4383, 0.1534], ["C", "2i", 0.0965, 0.6775, 0.2781], ["C", "2i", 0.1172, 0.8043, 0.243], ["C", "2i", 0.1635, 0.3413, 0.1353], ["C", "2i", 0.1793, 0.5793, 0.2612], ["C", "2i", 0.1939, 0.1422, 0.6404], ["C", "2i", 0.1924, 0.0093, 0.6644], ["C", "2i", 0.2276, 0.5247, 0.7714], ["C", "2i", 0.2702, 0.6559, 0.7347], ["C", "2i", 0.3161, 0.5286, 0.9102], ["C", "2i", 0.328, 0.3828, 0.2251], ["C", "2i", 0.3443, 0.6175, 0.3509], ["C", "2i", 0.3995, 0.7899, 0.8362], ["C", "2i", 0.4191, 0.5216, 0.3335], ["C", "2i", 0.4454, 0.6623, 0.0105], ["C", "2i", 0.4877, 0.7933, 0.9735], ["H", "2i", 0.0379, 0.5938, 0.9171], ["H", "2i", 0.1053, 0.0757, 0.2061], ["H", "2i", 0.0836, 0.8268, 0.7365], ["H", "2i", 0.0919, 0.2335, 0.0501], ["H", "2i", 0.2017, 0.6534, 0.6272], ["H", "2i", 0.2733, 0.1988, 0.5925], ["H", "2i", 0.2723, 0.9646, 0.6357], ["H", "2i", 0.2828, 0.4273, 0.9398], ["H", "2i", 0.3865, 0.3081, 0.2121], ["H", "2i", 0.4318, 0.8911, 0.8064], ["H", "2i", 0.4099, 0.1029, 0.948], ["H", "2i", 0.4532, 0.4459, 0.595], ["H", "2i", 0.5129, 0.6647, 0.1181], ["P", "2i", 0.049, 0.3546, 0.6367], ["Br", "2i", 0.2678, 0.8841, 0.1618], ["Br", "2i", 0.4723, 0.8041, 0.504]], "relaxed_in": "r²SCAN+rVV10", "starting_structure": "a measured one from the Crystallography Open Database"}, "ground_state": {"method": "r²SCAN+rVV10", "program": "dft", "energy_above_hull_meV_per_atom": 219, "magnetic_order": "none"}, "notes_on_the_results": {"notes": ["Every transition is moved up by 0.72 eV, which makes the least direct gap 3.79 eV, as in HSE06. The band gap in HSE06 is 3.75 eV, and without phonons nothing is absorbed between the two.", "The transition across r²SCAN+rVV10's least direct gap, at the zone-boundary point k = (0, 0.5, −0.5), is allowed: its Kane energy 2|p|²/m is 1.10 eV, as a mean over polarisations.", "Some polarisation reaches 1 per μm at 3.79 eV, and at 4.38 eV all of them do, a spread of 0.59 eV. The first polarisation lies at 8° from b and the last at 57° from c, 89° apart.", "Up to 11 eV, the mean ε₂, smoothed by 0.1 eV, has 5 peaks, of which the lowest in energy and the most prominent are 1.9 at 3.9 eV, 1.8 at 4.3 eV, 5.3 at 5.9 eV and 2.1 at 8.8 eV."]}, "run_times": {"this_property": ["HSE06 single point with band energies (72 atoms, 8 k-points, bands at 4 k-points): 59 s on 32 vCPUs (Intel Xeon).", "r²SCAN+rVV10 single point with independent-particle optics (72 atoms, 3×3×3 k-mesh, 300 bands, k·p interpolation between the k-points): 99 s on 16 vCPUs (Intel Xeon).", "r²SCAN+rVV10 single point with independent-particle optics (72 atoms, 3×3×3 k-mesh, 1 k-point for the optics, 105 empty bands): 72 s on 16 vCPUs (Intel Xeon).", "Together these used 77 vCPU-minutes."]}}